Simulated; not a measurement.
{"formula": "MoS2", "space_group": "P6_3/mmc", "property": "point defect", "of": {"defect": "K on Mo's site"}, "method": {"name": "DD-RSH-CAM supercell at one k-point, with the atoms relaxed from where r²SCAN+rVV10 left them after a search in PBEsol, and corrected for its size, with r²SCAN+rVV10's changes of energy in a larger supercell of 114 atoms", "program": "VASP 6.6.1, with our DFT code for the band gap and the permittivities, and pydefect 0.10.1 for the correction", "known_error": "This sort of defect wasn't checked systematically, but donors' levels deeper than 0.1 eV were 0.4 eV from measured ones on average, and anion vacancies' 0.2 eV; those tests had no larger supercell and no relaxation in the hybrid. This method failed a later check on impurities of many sorts, though it would have passed without the cases in Ge. It missed 6 of 24 measured levels, and we allowed at most a fifth. With each missed one put at a band edge, it was off by 19% of the gap on average, and a guess of mid-gap by 28%. That leaves out 82 more, which it hadn't settled or hadn't been run for. Of the 17 in hosts other than Ge it missed 3, and was off by 14%, against that guess's 25%."}, "notes": ["Charges from +1 to −3 were calculated, in a supercell of 54 atoms whose images lie 9.5 Å apart. There, at one mean-value k-point, away from Γ, VASP relaxed 24 defect structures with PBEsol, and then, with r²SCAN+rVV10, the best at each charge that the defect held. A relaxation stops, often at its first step in the second functional, once it is predicted to gain under 4 meV more in the first or 8 meV in the second, and that gain is counted. One that runs out of steps may have up to 50 meV left. The size correction (after Kumagai and Oba) uses a static permittivity of 5.8 to 14.8 by axis."], "caution": "Some of these results are doubtful; see the notes after them.", "values": {"host_band_gap_eV": 1.47, "stable_charges": [0, -1, -2], "transition_levels": [{"charges": "0/-1", "above_valence_band_eV": 0.4, "below_conduction_band_eV": 1.08}, {"charges": "-1/-2", "above_valence_band_eV": 0.69, "below_conduction_band_eV": 0.79}], "capture_of_a_carrier": {"charge_before": -1, "captures": "electron", "zero_phonon_line_eV": 0.79, "relaxation_energy_eV": 0.18, "mean_phonon_energy_meV": 22, "huang_rhys_factor": 7.9, "classical_barrier_to_nonradiative_capture_eV": 0.53, "emission_peak_if_radiative_eV": 0.61, "emission_width_at_300_K_eV": 0.23}}, "structure": {"cell": {"a": 3.173, "c": 12.435}, "sites": [["Mo", "2c", "1/3", "2/3", 0.25], ["S", "4f", "1/3", "2/3", 0.6249]], "relaxed_in": "r²SCAN+rVV10", "starting_structure": "a measured one from the Crystallography Open Database"}, "ground_state": {"method": "r²SCAN+rVV10", "program": "our DFT code", "energy_above_hull_meV_per_atom": 0, "magnetic_order": "none"}, "notes_on_the_results": {"notes": ["VASP then relaxed the perfect cell and five of the defect's structures in DD-RSH-CAM, on the same lattice but without dispersion forces. The perfect cell's atoms moved by up to 0.02 Å, which gained 0.23 eV, and the defect's structures were given the same moves beforehand. The valence-band top is the perfect cell's highest level, moved by r²SCAN's step from its k-point to the true top. The gap of 1.47 eV is DD-RSH-CAM's by our DFT code on r²SCAN's structure, less the 0.01 eV by which relaxing narrowed it at the cell's k-point. DD-RSH-CAM's share of exact exchange falls from 100% at short range to 8% at long range, which is the inverse of the crystal's electronic permittivity, and is half way between at 0.3 Å. Where a band edge is made of d levels whose shell isn't full, DD-RSH-CAM's gap can be far too wide: by 1 to 3 eV in the monoxides from MnO to NiO (Liu et al., 2020, J. Phys.: Condens. Matter 32, 015502). In our tests it is 0.7 eV too wide in TiO₂, whose shell is empty, and in LiCoO₂, whose cobalt has no moment, it is 6.5 eV where HSE06 gives 4.2.", "With r²SCAN+rVV10, VASP also relaxed the states that are stable or nearly so in a larger supercell, of 114 atoms whose images lie 13.8 Å apart, and corrected them likewise. That changed their energies by −0.50 eV at +1, −0.61 eV at 0, −0.55 eV at −1, −0.73 eV at −2 and −0.79 eV at −3. DD-RSH-CAM wasn't run in that cell, and its energies at those charges are given the same changes. A still larger cell might move a level by up to as much again, either way.", "As the Fermi level rises through the gap, the defect's charge goes from 0 to −1, then −2. (0/−1) lies 0.40 eV above the valence-band top and 1.08 eV below the conduction-band bottom. (−1/−2) lies 0.69 eV above the valence-band top and 0.79 eV below the conduction-band bottom. No positive state was found to be stable in the gap (though the crossing (+1/0) lies only 0.28 eV inside the valence band).", "Counting from the valence-band top, the study from r²SCAN+rVV10's energies, in HSE06's gap of 1.5 eV, has (0/−1) at 0.39 eV; (−1/−2) at 0.68 eV; (−2/−3) at 1.40 eV. That puts (0/−1) 1.08 eV, (−1/−2) 0.80 eV and (−2/−3) 0.07 eV below HSE06's conduction-band bottom.", "At a charge of −2, with one unpaired electron and 85% of the atoms' spin on six Mo, it has 6 S at 2.71 Å and 6 Mo at 3.22 to 3.28 Å, where Mo had 6 S at 2.39 Å and 6 Mo at 3.17 Å. At a charge of −1, it has 6 S at 2.64 to 2.84 Å, where Mo had 6 S at 2.39 Å, and lies 0.4 Å off the site. At a charge of 0, with one unpaired electron and 54% of the atoms' spin on three Mo, it has 6 S at 2.62 to 2.94 Å, where Mo had 6 S at 2.39 Å, and lies 0.7 Å off the site.", "The defect's own relaxation in DD-RSH-CAM gained 0.02 eV at +1, 0.02 eV at 0, 0.02 eV at −1, 0.02 eV at −2 and 0.02 eV at −3.", "At a charge of −1 the defect can capture an electron from the conduction-band bottom, which frees 0.79 eV. The atoms then move, by 4.2 amu^½ Å in mass-weighted distance, and give 0.18 eV to phonons, so the emission peaks at 0.61 eV. By the forces that set off that motion, the phonons' mean energy is 22 meV, and so the Huang–Rhys factor is 7.9. That makes the band 0.15 eV wide at half its height in the cold, and 0.23 eV at 300 K. The two states' parabolas cross 0.53 eV up, which is the classical barrier to capture without light. Any error in DD-RSH-CAM's gap passes into these energies. Stiff modes rule the phonons' mean energy, so the Huang–Rhys factor is a lower bound. This hybrid's light wasn't checked against measurement.", "Not every starting structure settled in the search for a distortion that traps a hole at a charge of −3, so a lower state at a charge of −2 may have been missed.", "This K has no valence electron left to give once the defect's charge is −3, so at −1 the further holes are on the host's atoms. At a charge of +1, 0, −1 and −2 the larger supercell changed the energy by far more than is usual, so the two cells may have relaxed to different structures, and the energies and levels there are less sure. Only the nearest neighbours are listed, so longer bonds may be left out.", "In r²SCAN another spin lay about as low at a charge of −1. The hybrid wasn't run with that spin, so such a charge may be more stable than it seems here.", "The functionals r²SCAN+rVV10, HSE06 and DD-RSH-CAM agree that this defect can turn negative (an acceptor level), but not on its charges: in r²SCAN+rVV10 it is stable at a charge of 0, −1, −2 and −3; in HSE06 and DD-RSH-CAM at 0, −1 and −2. A level counts here however deep it is, and needn't dope the crystal. Further charges may be stable in r²SCAN+rVV10. Of the levels that can be compared, (0/−1) differs most: r²SCAN+rVV10, HSE06 and DD-RSH-CAM put it 27%, 25% and 27% of the way up their gaps, and differ by 2% of the gap. These results aren't independent: each hybrid starts from r²SCAN+rVV10's structures and spins and tries no other charge, and r²SCAN+rVV10 takes HSE06's band edges.", "Across a series of dopants on Mo's site in this crystal, r²SCAN+rVV10, HSE06 and DD-RSH-CAM agree on the trend of the levels that all three give as values. Among 20 dopants, 224 pairs of those levels have the same charges and lie at least 5% of the gap apart in some functional, and all three put 224 of these pairs in the same order. That leaves out any level that one of them doesn't settle, on which they may agree less. On whether a dopant can turn positive, negative, both or neither anywhere in the gap, they agree for 19 of the 20 whose stable charges all three give.", "The remaining notes are on the crystal's structure and ground state.", "At its size, the gap in r²SCAN+rVV10 is typically 20 to 40% too narrow, by our tests, and can be under half the real one."]}, "run_times": {"this_property": ["Our DFT code, r²SCAN DFPT permittivity and Born charges with their ground state (6 atoms, 243 k-points, further k-points of its own for the field's response): 32 s on 4 vCPUs (Intel Xeon).", "Our DFT code, RPA@r²SCAN dielectric matrix at one q-point with its ground state (6 atoms, 9 k-points, 973 empty bands, 150 eV screening cutoff): 5 s on 16 vCPUs (AMD EPYC).", "Our DFT code, DD-RSH-CAM single point (6 atoms, 243 k-points): 16 s on 16 vCPUs (AMD EPYC).", "Our DFT code, DD-RSH-CAM's screened stand-in single point with band energies (6 atoms, 243 k-points, bands at 4 k-points): 43 s on 16 vCPUs (AMD EPYC).", "Our DFT code, r²SCAN single point, 2 runs (6 atoms): 4 s (98 k-points) and 9 s (432 k-points) on 4 vCPUs (Intel Xeon).", "Our DFT code, r²SCAN single point with band energies, 4 runs (6 atoms): from 7 s (98 k-points, bands at 8 k-points) to 11 s (98 k-points, bands at 79 k-points) on 4 vCPUs (Intel Xeon), summing to 34 s.", "Our DFT code, HSE06 single point with band energies (6 atoms, 243 k-points, bands at 4 k-points): 47 s on 16 vCPUs (Intel Xeon).", "Our DFT code, r²SCAN DFPT Γ-point phonons, permittivity and Born charges with their ground state (6 atoms, 243 k-points, further k-points of its own for the field's response): 12 s on 16 vCPUs (Intel Xeon).", "pydefect, finite-size charge corrections, 35 runs: 2 to 3 s each on 4 vCPUs, summing to 75 s.", "Its runs, timed or not, include those on the perfect crystal, and the semilocal search for the defect's structures."]}}